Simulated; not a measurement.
{"title": "On fluorinated monoclinic HfO₂(-111), with 18.3 F per nm², one Hf atom takes 3 C₂H₅ in exchange for the surface's halide", "sort": "ligand exchange", "process": "A model of a step in thermal atomic layer etching. Materials and reagents are varied systematically, so this pair needn't be a known or workable etch.", "surface": "fluorinated monoclinic HfO₂(-111), with 18.3 F per nm². The reacting atom is one of the top Hf atoms, chosen for its bonds to F. As prepared it has 5 F and 3 O as neighbours, of which 1 F is terminal. But the starting surface here is a rebuilt form that a search found, 1.19 eV below the prepared one in r²SCAN+rVV10, in which the Hf atom has already come out onto the surface, 6.3 Å from its site, and has 6 F as neighbours. An O and an F have also traded sites 8 Å from that atom, which gives 0.2 eV of that gain.", "notation": "Each energy is that of its equation's right side less the left, so it's negative where energy is released. What isn't in square brackets is a gas.", "series": [{"series": "On fluorides and fluorinated surfaces, a metal atom takes 3 C₂H₅ in exchange for the surface's halide", "what_changes": "the surface", "here": "fluorinated monoclinic HfO₂(-111), with 18.3 F per nm²"}, {"series": "On surfaces of HfO₂ that end in a halide, a metal atom takes 3 C₂H₅ in exchange for the surface's halide", "what_changes": "the face or the site", "here": "fluorinated monoclinic HfO₂(-111), with 18.3 F per nm²"}, {"series": "On fluorinated monoclinic HfO₂(-111), with 18.3 F per nm², one Hf atom takes 3 of an anionic ligand in exchange for the surface's halide", "what_changes": "the ligand", "here": "C₂H₅"}, {"series": "On fluorinated monoclinic HfO₂(-111), with 18.3 F per nm², one Hf atom takes one C₂H₅ after another", "what_changes": "their number", "here": 3}], "method": {"slab": "The slab was cut from the bulk crystal, with 3 trilayers, of which the lowest is held. Some of the top layer's O were each exchanged for two F, at places that were sought with the learned potential PET-MAD and ranked in r²SCAN+rVV10. That layer is an oxyfluoride, with about a quarter of the F below the surface. Its back has the same ending, which is held too. For this record DFT relaxed all but the 48 held atoms of the slab's 132 (Hf₃₆O₄₈F₄₈), in a periodic cell of 11.87 by 12.09 Å at 114° (1.31 nm²) that is 30 Å high.", "dft": "Plane-wave PAW DFT in our DFT code, with a cutoff of 570 eV (around which the plane waves fade out), the Γ point alone, Gaussian smearing of 0.02 eV and a dipole correction. Each gas is one molecule in a box, at the same cutoff. Structures were converged on r²SCAN+rVV10's own forces, to 0.03 eV/Å unless a doubt says otherwise, by our optimiser, in which a learned potential only chooses the next point. Each energy is then a single point with a search for lower electronic states, magnetic ones included. The values in HSE06-D3(BJ), rev-vdW-DF2, RPBE and ωB97M-V are such single points on r²SCAN+rVV10's structures, and not those methods' own minima or saddles. RPBE has no dispersion term, so can put a state that dispersion binds, as it does a large adsorbed molecule, far too high.", "search": "Each changed surface was searched with the potential PET-MAD-S 1.6, learned from r²SCAN without spin, with D3(BJ) added, in 432 to 816 relaxations from random starts, short hot dynamics, ligands placed anew and hops of anions. Only forms in which every ligand is whole and bonded to the reacting atom, and no other metal atom has moved by over 1.6 Å, were counted. Those counts include a deeper search, from new starts and with more moves of anions, for the starting surface, the surface with 2 C₂H₅ on its Hf atom and 2 F fewer, the surface with 3 C₂H₅ on its Hf atom and 3 F fewer and the surface without its Hf atom and 4 F. The prepared surface stays the start unless DFT puts another form over 0.1 eV lower. A further search began from a form of the state before that DFT had relaxed. More starts were then made from these states' forms and their relatives' (with other ligands, or more or fewer, on this slab or a like one), and most were first relaxed and ranked with a second learned potential. Such a start led DFT to the given form of [the starting surface], [the surface with 2 C₂H₅ on its Hf atom and 2 F fewer], [the surface with 3 C₂H₅ on its Hf atom and 3 F fewer] and [the surface without its Hf atom and 4 F]. This record's counts and times leave out that ranking, and the starts that weren't kept. Molecules' shapes and spins were searched with the learned potential OrbMol-v2. DFT relaxed the lowest one or few of each, and its own lowest is given. A lower form may exist."}, "known_errors": ["This sort missed our check against the temperatures at which chlorosilanes and TiCl₄ begin to etch fluoride powders, which tests only an order. Over 17 cases, the energy of an atom's whole removal from one flat face in r²SCAN+rVV10 put 28 of 38 like pairs (74%) in the measured order, where the mark was 75% and chance gives 50%. Those cases rest on seven slabs, and no other ligand or sort of surface was tested.", "A search with twice the effort and another seed led DFT to a form of one of the changed surfaces over 0.1 eV lower in 11 of 46 repeated cases (by up to 1.33 eV). Those repeats were made without any deeper search. On halides, slabs with 1.5 to 2.1 times the atoms changed 12 cases' energies by 0.076 eV on average (2.1% of their mean size), and by at most 0.22. VASP, on the same structures and where it found the same total moments, changed 26 cases' energies by 0.035 eV on average (1.3% of their mean size), and by at most 0.18. A finer k-mesh changed 24 cases' energies by 0.007 eV on average (0.2% of their mean size), and by at most 0.08.", "With two or more ligands on the atom, one search alone can miss a far lower form. ", "Molecules and crystals passed our check of the changes between like cases, against measured or tabulated enthalpies, which include the vibrations that these energies lack. r²SCAN+rVV10's mean errors, with their shares of the enthalpies' mean size, were 0.17 eV (5%) for 19 sublimations of halides, 0.10 eV (9%) for 13 gaseous dimers and adducts, 0.31 eV (33%) for 9 gas reactions that each exchange two to four F for Cl (half of it from InF₃ alone) and 0.33 eV (35%) for 4 reactions that form gaseous acetylacetonates. In the first two groups its values mostly lie above the enthalpies. On r²SCAN+rVV10's structures the four shares were 4, 8, 50 and 52% in HSE06-D3(BJ); 11, 10, 39 and 46% in rev-vdW-DF2; 43, 42, 41 and 53% in RPBE; 4, 5, 35 and 24% in ωB97M-V.", "Energies are electronic ones, extrapolated to no smearing, with no zero-point, thermal or entropy terms and no spin–orbit coupling. They hold for this slab and coverage, and the slab's size wasn't varied for this case.", "These are differences between minima. No barrier was calculated, nor any decomposition of the ligands, and each gas is the one written molecule, though some would condense or form larger ones."], "doubts": ["Some of these results are doubtful; see the notes after them."], "values": [{"quantity": "energy to take up the last ligand from its acid", "definition": "[the surface with 2 C₂H₅ on its Hf atom and 2 F fewer] + C₂H₆ → [the surface with 3 C₂H₅ on its Hf atom and 3 F fewer] + HF", "eV": {"r²SCAN+rVV10": 2.65, "HSE06-D3(BJ)": 2.43, "rev-vdW-DF2": 2.54, "RPBE": 3.04, "ωB97M-V": 2.57}, "agreement": "The 4 methods with dispersion agree on the sign, and span 0.22 eV, or 8% of r²SCAN+rVV10's value. RPBE, without dispersion, has the same sign as r²SCAN+rVV10."}, {"quantity": "energy for the atom to leave with its ligands", "definition": "[the surface with 3 C₂H₅ on its Hf atom and 3 F fewer] → [the surface without its Hf atom and 4 F] + HfF(C₂H₅)₃", "eV": {"r²SCAN+rVV10": 2.91, "HSE06-D3(BJ)": 2.7, "rev-vdW-DF2": 2.06, "ωB97M-V": 3.05}}, {"quantity": "energy for the atom to leave as its plain halide", "definition": "[the starting surface] → [the surface without its Hf atom and 4 F] + HfF₄", "eV": {"r²SCAN+rVV10": 2.78, "HSE06-D3(BJ)": 2.59, "rev-vdW-DF2": 2.19, "RPBE": 1.03, "ωB97M-V": 2.87}, "agreement": "The 4 methods with dispersion agree on the sign, and span 0.68 eV, or 24% of r²SCAN+rVV10's value. RPBE, without dispersion, has the same sign as r²SCAN+rVV10."}, {"quantity": "energy of the whole removal from this site", "definition": "[the starting surface] + 3 C₂H₆ → [the surface without its Hf atom and 4 F] + HfF(C₂H₅)₃ + 3 HF", "eV": {"r²SCAN+rVV10": 10.25, "HSE06-D3(BJ)": 9.72, "rev-vdW-DF2": 9.47, "RPBE": 8.5, "ωB97M-V": 10.18}, "agreement": "The 4 methods with dispersion agree on the sign, and span 0.78 eV, or 8% of r²SCAN+rVV10's value. RPBE, without dispersion, has the same sign as r²SCAN+rVV10."}, {"quantity": "energy to take up the last ligand from another reagent", "definition": "[the surface with 2 C₂H₅ on its Hf atom and 2 F fewer] + Zn(C₂H₅)₂ → [the surface with 3 C₂H₅ on its Hf atom and 3 F fewer] + ZnF(C₂H₅)", "eV": {"r²SCAN+rVV10": 1.34, "HSE06-D3(BJ)": 1.22, "rev-vdW-DF2": 1.27, "ωB97M-V": 1.31}}, {"quantity": "energy of the whole removal from this site by that reagent", "definition": "[the starting surface] + 3 Zn(C₂H₅)₂ → [the surface without its Hf atom and 4 F] + HfF(C₂H₅)₃ + 3 ZnF(C₂H₅)", "eV": {"r²SCAN+rVV10": 6.29, "HSE06-D3(BJ)": 6.07, "rev-vdW-DF2": 5.67, "RPBE": 4.65, "ωB97M-V": 6.4}, "agreement": "The 4 methods with dispersion agree on the sign, and span 0.73 eV, or 12% of r²SCAN+rVV10's value. RPBE, without dispersion, has the same sign as r²SCAN+rVV10."}], "notes": ["In the search for the surface with 2 C₂H₅ on its Hf atom and 2 F fewer, the learned potential met a form 1.03 eV below the given one, in which a ligand broke up or bonded to another atom than a metal's, and which DFT didn't calculate. That potential is unreliable where electrons pass to such a metal: it put a hydride on ZrF₄ 2.2 eV lower with its H moved to an F, which in r²SCAN+rVV10 is 2.7 eV higher.", "With 2 C₂H₅, a form with a ligand on a neighbouring atom may lie lower.", "With 2 C₂H₅, 1 of the surface's own O has changed site. That state's energy includes this, on which the methods can differ much.", "With 2 C₂H₅, the Hf atom has moved 6.4 Å from its place in the rebuilt surface.", "In the search for the surface with 3 C₂H₅ on its Hf atom and 3 F fewer, the learned potential met a form 1.03 eV below the given one, in which a ligand broke up or bonded to another atom than a metal's, and which DFT didn't calculate. That potential is unreliable where electrons pass to such a metal: it put a hydride on ZrF₄ 2.2 eV lower with its H moved to an F, which in r²SCAN+rVV10 is 2.7 eV higher.", "With 3 C₂H₅, a form with a ligand on a neighbouring atom may lie lower.", "With 3 C₂H₅, 1 of the surface's own O has changed site. That state's energy includes this, on which the methods can differ much.", "With 3 C₂H₅, the Hf atom has moved 6.4 Å from its place in the rebuilt surface."], "states": {"about": "All of these are r²SCAN+rVV10's, unless a key names another method. An atom's number is its place in the cell, and a bonded neighbour is any atom within about 1.3 times the sum of the covalent radii. A slab's gap and edges are those of the whole thin slab at its k-points, surface states and underside included, so they aren't the material's own. Where a molecule has no bound empty level, its LUMO is a state of its box. The dipole is the whole cell's, and is positive where its positive end is on top. Numbers differ from state to state. Positions are those of the reacting atom, its ligands and their bonded neighbours, or of the atoms around a vacancy, with the vacuum along +z.", "each": [{"state": "the starting surface", "formula": "Hf₃₆O₄₈F₄₈", "other_starts_relaxed_by_dft_lie_higher_by_eV": [0.22, 0.35, 0.62, 0.67, 0.68, 0.76, 0.77, 0.9, 1.19], "bonded_neighbours_Å": {"Hf112": "F127 1.88, F131 1.89, F95 1.89, F125 2.19, F130 2.20, F128 2.22"}, "bonds_that_tie_it_to_the_surface_Å": {"Hf112": [2.19, 2.2, 2.22]}, "bader_charges_e": {"Hf112": 2.85}, "gap_eV": {"r²SCAN+rVV10": 5.09, "HSE06-D3(BJ)": 6.27}, "band_edges_from_the_vacuum_eV": {"r²SCAN+rVV10": {"highest_filled": -9.91, "lowest_empty": -4.83}, "HSE06-D3(BJ)": {"highest_filled": -10.78, "lowest_empty": -4.51}}, "dipole_e_Å": -0.24, "positions_Å": "F95 0.26 -3.77 18.75; Hf112 -0.50 -2.18 18.07; F125 -1.22 -0.74 16.59; F127 -1.98 -1.86 19.19; F128 0.85 -2.43 16.33; F130 -1.84 -3.41 16.84; F131 0.70 -0.86 18.68"}, {"state": "the surface with 2 C₂H₅ on its Hf atom and 2 F fewer", "formula": "Hf₃₆C₄H₁₀O₄₈F₄₆", "other_starts_relaxed_by_dft_lie_higher_by_eV": [0.46, 0.54, 0.55, 0.77, 0.79, 2.01, 2.04, 2.17, 2.21], "bonded_neighbours_Å": {"Hf111": "F126 2.15, F130 2.16, F123 2.19, F121 2.22, C131 2.17, C138 2.17, C132 2.61, C139 2.61, H143 2.23, H136 2.23"}, "bonds_that_tie_it_to_the_surface_Å": {"Hf111": [2.15, 2.16, 2.19, 2.22]}, "ligands'_bonds_to_metal_atoms_Å": ["C₂H₅: C131–Hf111 2.17, C132–Hf111 2.61", "C₂H₅: C138–Hf111 2.17, C139–Hf111 2.61"], "rise_from_its_starting_place_Å": -0.48, "bader_charges_e": {"Hf111": 2.48, "C131": -0.42, "C138": -0.41, "sum over the ligands": -0.86}, "gap_eV": {"r²SCAN+rVV10": 2.48, "HSE06-D3(BJ)": 3.38}, "dipole_e_Å": 0.5}, {"state": "the surface with 3 C₂H₅ on its Hf atom and 3 F fewer", "formula": "Hf₃₆C₆H₁₅O₄₈F₄₅", "other_starts_relaxed_by_dft_lie_higher_by_eV": [0.41, 0.41, 0.48, 0.58, 0.73, 1.9, 2.21, 2.54, 2.78], "bonded_neighbours_Å": {"Hf111": "F129 2.14, F126 2.17, F123 2.24, H143 2.16, H135 2.28, C130 2.19, C144 2.23, C137 2.40, C138 2.64, C131 2.65"}, "bonds_that_tie_it_to_the_surface_Å": {"Hf111": [2.14, 2.17, 2.24]}, "ligands'_bonds_to_metal_atoms_Å": ["C₂H₅: C130–Hf111 2.19, C131–Hf111 2.65", "C₂H₅: C137–Hf106 2.39, C137–Hf111 2.40, C138–Hf111 2.64, H143–Hf111 2.16", "C₂H₅: C144–Hf111 2.23"], "rise_from_its_starting_place_Å": -0.47, "bader_charges_e": {"Hf111": 2.43, "C130": -0.39, "C137": -0.56, "C144": -0.44, "sum over the ligands": -1.4}, "gap_eV": {"r²SCAN+rVV10": 2.31, "HSE06-D3(BJ)": 3.2}, "band_edges_from_the_vacuum_eV": {"r²SCAN+rVV10": {"highest_filled": -6.09, "lowest_empty": -3.78}, "HSE06-D3(BJ)": {"highest_filled": -6.69, "lowest_empty": -3.49}}, "dipole_e_Å": 0.45, "positions_Å": "Hf106 -4.35 1.95 14.63; Hf111 -5.59 1.63 17.60; F123 -6.98 3.11 16.66; F126 -4.27 0.57 16.24; F129 -7.18 0.35 16.95; C130 -5.81 3.11 19.21; C131 -7.20 2.53 19.50; H132 -5.87 4.15 18.88; H133 -5.15 3.04 20.06; H134 -7.25 2.04 20.47; H135 -7.53 1.74 18.79; H136 -7.99 3.27 19.42; C137 -3.93 3.10 16.68; C138 -3.10 2.49 17.82; H139 -3.15 3.49 16.00; H140 -4.46 4.00 17.00; H141 -2.24 1.95 17.43; H142 -2.79 3.24 18.54; H143 -3.61 1.71 18.45; C144 -5.17 0.08 19.14; C145 -4.31 -1.11 18.71; H146 -6.17 -0.28 19.43; H147 -4.76 0.52 20.06; H148 -4.76 -1.65 17.87; H149 -4.20 -1.84 19.52; H150 -3.31 -0.81 18.41"}, {"state": "C₂H₆", "formula": "C₂H₆", "bonded_neighbours_Å": {"H1": "C2 1.09"}, "bader_charges_e": {"H1": -0.02, "C2": 0.06}}, {"state": "HF", "formula": "HF", "bonded_neighbours_Å": {"H1": "F2 0.92"}, "bader_charges_e": {"H1": 0.72, "F2": -0.72}}, {"state": "the surface without its Hf atom and 4 F", "formula": "Hf₃₅O₄₈F₄₄", "other_starts_relaxed_by_dft_lie_higher_by_eV": [0.29, 0.32, 0.35, 0.35, 0.69, 0.93, 1.0, 1.0, 1.02, 1.18], "bonded_neighbours_Å": {"F124": "Hf105 1.89", "F126": "Hf111 1.89", "F121": "Hf103 1.89", "Hf105": "F124 1.89, F100 2.22, O93 2.11, O110 2.14, O88 2.18, O86 2.21, O80 2.23", "F123": "Hf106 1.90", "Hf112": "F127 1.87, F116 2.10, F99 2.22, F113 2.43, O85 2.05, O110 2.12, O88 2.14", "Hf106": "F123 1.90, F119 2.18, O89 2.10, O108 2.12, O85 2.14, O91 2.23, O79 2.27"}, "gap_eV": {"r²SCAN+rVV10": 5.04, "HSE06-D3(BJ)": 6.23}, "dipole_e_Å": -0.01, "positions_Å": "Hf105 -3.50 9.35 14.50; Hf106 2.61 13.06 14.53; Hf112 -0.61 10.79 15.18; F121 -6.46 10.78 16.63; F123 2.82 12.85 16.41; F124 -3.72 9.42 16.38; F126 -7.11 7.24 16.94"}, {"state": "HfF(C₂H₅)₃", "formula": "HfC₆H₁₅F", "other_starts_relaxed_by_dft_lie_higher_by_eV": [0.0], "bonded_neighbours_Å": {"Hf1": "F2 1.90, C17 2.18, C3 2.20, C10 2.20, C18 2.83"}, "bader_charges_e": {"Hf1": 2.33, "F2": -0.72, "C3": -0.47, "C10": -0.47, "C17": -0.46}, "homo_lumo_gap_eV": {"r²SCAN+rVV10": 4.73, "HSE06-D3(BJ)": 5.68}, "positions_Å": "Hf1 7.96 7.98 8.67; F2 7.01 6.38 8.32; C3 7.67 8.47 10.79; C4 7.82 7.22 11.67; H5 6.69 8.94 10.96; H6 8.41 9.23 11.08; H7 7.06 6.48 11.44; H8 7.75 7.44 12.74; H9 8.79 6.73 11.51; C10 10.11 7.64 8.33; C11 10.65 8.17 6.99; H12 10.66 8.10 9.17; H13 10.30 6.56 8.41; H14 10.53 9.25 6.90; H15 11.71 7.96 6.86; H16 10.13 7.72 6.14; C17 7.36 9.68 7.44; C18 8.15 10.76 8.21; H19 6.30 9.95 7.35; H20 7.76 9.56 6.43; H21 9.10 10.39 8.62; H22 7.58 11.14 9.06; H23 8.42 11.61 7.59"}, {"state": "HfF₄", "formula": "HfF₄", "bonded_neighbours_Å": {"Hf1": "F5 1.89, F2 1.89, F4 1.89, F3 1.89"}, "bader_charges_e": {"Hf1": 2.78, "F5": -0.69}}, {"state": "Zn(C₂H₅)₂", "formula": "ZnC₄H₁₀", "bonded_neighbours_Å": {"Zn1": "C2 1.93, C9 1.93"}, "bader_charges_e": {"Zn1": 0.78, "C9": -0.31}}, {"state": "ZnF(C₂H₅)", "formula": "ZnC₂H₅F", "bonded_neighbours_Å": {"Zn1": "F2 1.74, C3 1.90"}, "bader_charges_e": {"Zn1": 0.99, "F2": -0.72, "C3": -0.27}}]}, "notes_on_the_results": {"doubts": ["In the surface with 2 C₂H₅ on its Hf atom and 2 F fewer, 3 atoms that lay over 6 Å from the site have moved by over 0.9 Å, so its energy includes a wider rearrangement, and may depend on the cell.", "In the surface with 3 C₂H₅ on its Hf atom and 3 F fewer, 3 atoms that lay over 6 Å from the site have moved by over 0.9 Å, so its energy includes a wider rearrangement, and may depend on the cell."]}, "run_times": ["r²SCAN+rVV10 relaxation in our DFT code, with the learned potential PET-MAD choosing the steps, 55 runs (127 to 150 atoms): 49 to 2,238 s each on 16 vCPUs (AMD EPYC, AMD EPYC 9755, Intel Xeon).", "r²SCAN+rVV10 single point in our DFT code, with a search for lower electronic states, 55 runs (127 to 150 atoms): 107 to 685 s each on 16 vCPUs (AMD EPYC, AMD EPYC 9755, Intel Xeon).", "search for low forms with the learned potential PET-MAD and D3(BJ), 15 runs (127 to 150 atoms): 746 to 7,821 s each on 16 vCPUs (AMD EPYC, Intel Xeon).", "search for low forms with the learned potential PET-MAD and D3(BJ), 2 runs (132 atoms): 2,645 to 3,143 s each on 32 vCPUs (AMD EPYC).", "rev-vdW-DF2 single point in our DFT code, with a search for lower electronic states, 5 runs (127 to 150 atoms): 71 to 220 s each on 16 vCPUs (AMD EPYC, AMD EPYC 9755).", "RPBE single point in our DFT code, with a search for lower electronic states, 5 runs (127 to 150 atoms): 51 to 213 s each on 16 vCPUs (AMD EPYC, AMD EPYC 9755).", "HSE06-D3(BJ) single point in our DFT code, with a search for lower electronic states, 5 runs (127 to 150 atoms): 23 to 29 s each on one H100.", "ωB97M-V single point in our DFT code, with a search for lower electronic states, 5 runs (127 to 150 atoms): 56 to 77 s each on one H100.", "search for a molecule's low forms with the learned potential OrbMol-v2, 6 runs (2 to 23 atoms): 11 to 92 s each on 8 vCPUs (AMD EPYC, Intel Xeon).", "r²SCAN+rVV10 relaxation of a molecule in our DFT code, with the learned potential OrbMol-v2 choosing the steps, 7 runs (2 to 23 atoms): 12 to 111 s each on 16 vCPUs (AMD EPYC).", "r²SCAN+rVV10 single point of a molecule in our DFT code, with a search for lower electronic states, 5 runs (2 to 15 atoms): 32 to 57 s each on 8 vCPUs (AMD EPYC).", "rev-vdW-DF2 single point of a molecule in our DFT code, with a search for lower electronic states, 5 runs (2 to 15 atoms): 18 to 36 s each on 8 vCPUs (AMD EPYC).", "RPBE single point of a molecule in our DFT code, with a search for lower electronic states, 5 runs (2 to 15 atoms): 9 to 18 s each on 8 vCPUs (AMD EPYC).", "HSE06-D3(BJ) single point of a molecule in our DFT code, with a search for lower electronic states, 2 runs (2 to 8 atoms): 19 to 24 s each on 8 vCPUs (AMD EPYC).", "ωB97M-V single point of a molecule in our DFT code, with a search for lower electronic states, 2 runs (2 to 8 atoms): 65 to 66 s each on 8 vCPUs (AMD EPYC).", "r²SCAN+rVV10 single point of a molecule in our DFT code, with a search for lower electronic states, 2 runs (23 atoms): 56 to 113 s each on 16 vCPUs (AMD EPYC, Intel Xeon).", "rev-vdW-DF2 single point of a molecule in our DFT code, with a search for lower electronic states (23 atoms): 48 s on 16 vCPUs (Intel Xeon).", "RPBE single point of a molecule in our DFT code, with a search for lower electronic states (23 atoms): 20 s on 16 vCPUs (AMD EPYC).", "HSE06-D3(BJ) single point of a molecule in our DFT code, with a search for lower electronic states, 4 runs (5 to 23 atoms): 10 to 14 s each on one H200.", "ωB97M-V single point of a molecule in our DFT code, with a search for lower electronic states, 3 runs (9 to 23 atoms): 15 to 25 s each on one H200.", "ωB97M-V single point of a molecule in our DFT code, with a search for lower electronic states (5 atoms): 17 s on one H100."]}